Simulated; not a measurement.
{"step": "Al(CH3)Cl2* → Al(CH3)Cl* + Cl*", "face": "D0₂₃-ZrAl₃(110)", "about": "Part of a network of reactions for the thermal atomic layer deposition of ZrAl3 on itself. The slab was cut from the crystal at rev-vdW-DF2's lattice (a = 4.007, c = 17.296 Å), and is 8.6 Å thick, with its lowest 57% of atoms held and Al outermost. In rev-vdW-DF2 it had the lowest surface energy of 26 endings of 5 low-index faces that aren't polar, each in its smallest cell, at chemical potentials midway between those of the film's equilibria with its two neighbouring solids. In rev-vdW-DF2's tests of this slab with Cl, CO and an adatom, a finer k-mesh than the energies' moved an energy of adsorption by up to 0.03 eV (1.9%), a wider cell (where the site was the same) by 0.01 eV (0.7%), and more held layers by 0.05 eV (3.6%), where the percentages are of those energies' mean size. The film is taken to be this form of the crystal, though it may grow in another, or be amorphous.", "method": "Plane-wave PAW DFT in our DFT code. rev-vdW-DF2 made the structures and vibrations, from starts that learned potentials proposed, and r²SCAN+rVV10, optB88-vdW and RPBE are single points on those structures. optB88-vdW is close kin to rev-vdW-DF2, so their agreement shows little, and RPBE has no dispersion, so it binds large fragments too weakly. A star marks what is adsorbed. Each fragment is alone in its cell on a clean face, where a film that grows is crowded and rough. Energies are electronic, with no zero-point energy unless they say so. The slab is Al66Zr18, with its lowest 48 atoms held, in a cell of 1.47 nm² by 25 Å, with a dipole correction. Its k-mesh is 2×2 shifted for structures and 3×3 shifted for energies, which are extrapolated from a Gaussian smearing of 0.2 eV. Each energy had a search for lower electronic states. rev-vdW-DF2's also tested for a magnet, and the other methods have spin only where it found one. Wavenumbers are with the slab held still, so by the reduced mass the stretch of a bond to one of its atoms is too low, by up to about half where that atom is much the lighter. Reactants and products are each at their lowest found, and apart, from runs that aren't among those timed here. Free molecules and solids were relaxed in rev-vdW-DF2 too, in cells and meshes of their own, and each method has one cutoff for them and the slab. Atoms count as bonded within 1.22 times the sum of their covalent radii plus 0.1 Å, and hollows of different stacking aren't told apart.", "search": "The learned potential PET-MAD began 18 scans and 40 guesses with the bonds half made, and refined the lowest, which it also tried at 24 other places. Another learned potential climbed from 32 copies of the lowest tops. DFT tried 3 of the lowest paths, and a lower one may exist. Moves between sites and conformers are taken to be faster than the step. One calculator jumped between all these structures, which is the likely cause of any warning on its trajectory's energy.", "known_errors": ["Against 15 barriers of small molecules on Ru, Rh, Ir and NiAl, derived from measurements (three are those of functionals that match molecular beams, one of them RPBE), the mean absolute error was 0.41 eV (46% of the mean size) in rev-vdW-DF2, 0.50 (55%) in r²SCAN+rVV10, 0.35 (39%) in optB88-vdW and 0.16 (18%) in RPBE. On average rev-vdW-DF2 put the 7 from the gas 0.56 eV (77%) too low, the 5 splittings on the surface 0.29 eV (31%) too low and the 3 recombinations 0.28 eV (22%) too high. In rev-vdW-DF2, 29 differences between them of over 0.2 eV (0.87 on average) were 58% off, and 86% had the right sign. So rev-vdW-DF2 missed our pass mark (0.2 eV and 25%, with differences under 50% off and 85% right in sign). RPBE met it. Trends between faces are barely tested. No measured case had a halogen, a precursor or a large ligand, or was on Mo or a silicide.", "In all 26 whole reactions that were checked against tabulated enthalpies (of metal halides, carbonyls and RuO₄), all four methods put the way from the gaseous precursor to the film too far uphill, by a mean 1.6 to 1.9 eV a molecule (47% to 57% of the mean size). Their spread doesn't show this error, and how it's shared among the steps is unknown.", "A random 162 steps were searched again on PET-MAD alone, about three times as hard and from another seed. In rev-vdW-DF2 its top was over 0.1 eV lower (about 14% of a typical barrier) in 24, and that much higher in 11. Only 10 of the lower ones were converged saddles that lead to the products, and those were at most 0.5 eV lower.", "As a test of the program alone, VASP made r²SCAN+rVV10 single points on the same structures for 1099 steps of smaller fragments without spin. Its barriers differed from our DFT code's by a mean 0.004 eV (0.6% of their mean size), and by at most 0.03."], "outcome": "The top is a saddle that was converged on DFT's forces, with a negative curvature along its mode. DFT relaxations from its two sides gave the structures before and after it. Those could stop at 0.05 eV/Å, so either may be a shelf and no true minimum.", "top_above_the_reactants_eV": {"rev-vdW-DF2": 0.13, "r²SCAN+rVV10": 0.17, "optB88-vdW": 0.14, "RPBE": 0.12, "range": "0.05 eV, 36% of their mean size (0.04 eV without RPBE)"}, "top_above_the_free_molecule_eV": {"rev-vdW-DF2": -1.8, "r²SCAN+rVV10": -1.87, "optB88-vdW": -1.78, "RPBE": -0.99, "range": "0.88 eV, 55% of their mean size (0.09 eV without RPBE)", "signs": "agree"}, "reaction_energy_eV": {"rev-vdW-DF2": 0.0, "r²SCAN+rVV10": 0.01, "optB88-vdW": 0.04, "RPBE": -0.07, "range": "0.11 eV, of values near zero (0.04 eV without RPBE)", "signs": "differ, but only by RPBE's"}, "rates": {"about": "By transition-state theory, at kT/h over the highest in free energy of the top and the two sides, with no tunnelling, diffusion or count of equivalent paths. Where two fragments meet, a constant is per site, and is to be multiplied by both coverages. The adsorbate's atoms vibrate harmonically on a rigid slab, with imaginary modes and those under 50 cm⁻¹ raised to that, which understates the entropy of what is loosely bound.", "°C": [200, 300, 400], "forward": {"rev-vdW-DF2_zero_point_change_to_the_top_eV": -0.01, "rev-vdW-DF2_prefactor_over_the_top_at_300_°C_per_s": "5.7e+12", "log10_rate_constant_per_s": {"rev-vdW-DF2": [11.5, 11.7, 11.9], "r²SCAN+rVV10": [11.1, 11.4, 11.6], "optB88-vdW": [11.4, 11.6, 11.8], "RPBE": [11.6, 11.8, 12.0], "range": [0.5, 0.4, 0.4], "range_without_RPBE": [0.4, 0.3, 0.3]}}, "backward": {"rev-vdW-DF2_zero_point_change_to_the_top_eV": 0.0, "rev-vdW-DF2_prefactor_over_the_top_at_300_°C_per_s": "3.2e+12", "log10_rate_constant_per_s": {"rev-vdW-DF2": [11.2, 11.4, 11.6], "r²SCAN+rVV10": [10.9, 11.2, 11.4], "optB88-vdW": [11.5, 11.7, 11.8], "RPBE": [10.6, 10.9, 11.2], "range": [0.9, 0.8, 0.6], "range_without_RPBE": [0.6, 0.5, 0.4]}}, "from_the_gas": {"about": "Of an ideal gas that is trapped at every collision, and then either leaves or takes this step, on 15 sites a nm².", "collisions_per_site_and_s_at_10_Pa": [7600.0, 6900.0, 6400.0], "log10_chance_per_collision": {"rev-vdW-DF2": [0.0, 0.0, 0.0], "r²SCAN+rVV10": [0.0, 0.0, 0.0], "optB88-vdW": [0.0, 0.0, 0.0], "RPBE": [0.0, 0.0, 0.0], "range": [0.0, 0.0, 0.0], "range_without_RPBE": [0.0, 0.0, 0.0]}}}, "in_rev-vdW-DF2": {"apart": {"Al(CH3)Cl2*": "Al to 4 Al and 1 Zr; Cl to 1 Al (×2)", "Al(CH3)Cl*": "Al to 4 Al and 1 Zr; Cl to 1 Al", "Cl*": "Cl to 2 Al"}, "along_the_path": {"before": {"eV_against_the_top_on_the_structures_mesh": -0.12, "parting_Al1–Cl7_Å": 2.43, "bonded": "Al to 4 Al and 1 Zr; Cl to 1 Al (×2)"}, "top": {"eV_against_the_top_on_the_structures_mesh": 0.0, "parting_Al1–Cl7_Å": 3.16, "bonded": "Al to 4 Al and 1 Zr; Cl to 1 Al (×2)"}, "after": {"eV_against_the_top_on_the_structures_mesh": -0.15, "parting_Al1–Cl7_Å": 3.9, "bonded": "Al to 4 Al and 1 Zr; Cl to 1 Al; Cl to 2 Al"}}, "at_the_top": {"bonds_to_the_slab_Å": {"Al1–Zr(s)": [2.82], "Al1–Al(s)": [2.96, 3.0, 3.0, 3.05], "Cl6–Al(s)": [2.37], "Cl7–Al(s)": [2.24]}, "own_bonds_Å": {"Al1–C2": 1.97, "C2–H3": 1.1, "C2–H4": 1.1, "C2–H5": 1.1, "Al1–Cl6": 2.36}, "bader_charge_e": -1.28, "bader_charges_e": {"Al1": 1.14, "C2": -0.72, "H3": 0.01, "H4": 0.01, "H5": -0.01, "Cl6": -0.88, "Cl7": -0.83}, "work_function_eV": {"clean": 4.21, "with_it": 4.54}, "d_band_centre_of_the_bonded_atoms_when_clean_eV": 1.24, "largest_move_of_a_slab_atom_Å": 0.15, "wavenumbers_cm-1": "70i 25i 61 64 84 89 127 156 176 213 263 297 607 627 653 1169 1387 1396 2928 2998 3013", "structure_Å": "Al1 0.00 0.00 1.34; C2 -1.07 -0.47 2.93; H3 -1.71 0.37 3.24; H4 -0.42 -0.74 3.78; H5 -1.72 -1.33 2.72; Cl6 2.21 -0.09 2.16; Cl7 0.04 3.05 2.19; Zr(s) -0.10 0.22 -1.47; Al(s) -0.65 2.64 0.10; Al(s) -2.64 0.69 -0.03; Al(s) 2.57 -0.29 -0.18; Al(s) 0.48 -2.39 -0.33"}}, "notes": ["No barrier was sought between the gas and its adsorbed state."], "run_times": ["a search for a fragment's poses with the learned potential PET-MAD (91 atoms): 528 s on 16 vCPUs (AMD EPYC).", "a search for a step's saddles with the learned potential PET-MAD (91 atoms): 882 s on 16 vCPUs (Intel Xeon).", "rev-vdW-DF2 search for a saddle and its ends in our DFT code, with the learned potential PET-MAD choosing the steps (91 atoms): 555 s on 16 vCPUs (AMD EPYC).", "rev-vdW-DF2 relaxation of a slab in our DFT code (84 atoms): 34 s on 16 vCPUs (Intel Xeon).", "rev-vdW-DF2 single point on a slab in our DFT code, with a search for lower electronic states, 3 runs (84 to 91 atoms): 63 to 387 s each on 16 vCPUs (AMD EPYC, Intel Xeon).", "r²SCAN+rVV10 single point on a slab in our DFT code, with a search for lower electronic states, 2 runs (84 to 91 atoms): 99 to 141 s each on 16 vCPUs (AMD EPYC).", "optB88-vdW single point on a slab in our DFT code, with a search for lower electronic states, 2 runs (84 to 91 atoms): 56 to 68 s each on 16 vCPUs (AMD EPYC).", "RPBE single point on a slab in our DFT code, with a search for lower electronic states, 2 runs (84 to 91 atoms): 31 to 40 s each on 16 vCPUs (AMD EPYC).", "searches for saddles and their ends with a learned potential, and not DFT (91 atoms): 30 s on one shared H100.", "rev-vdW-DF2 force constants of an adsorbate by finite differences in our DFT code, 2 runs (91 atoms): 205 to 541 s each on 16 vCPUs (AMD EPYC)."]}